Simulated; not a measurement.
{"formula": "Ca2Ir3As4", "space_group": "Fmmm", "property": "relaxed structure and formation energy", "method": {"name": "r²SCAN", "program": "our DFT code", "known_error": "On compounds other than oxides and halides in our tests, it missed measured formation enthalpies by 0.06 eV per atom and volumes by 1.6% on average. Its competing phases and elements may have used any of our builds. Put on one zero, their energies agreed within 0.13 meV per atom in nine of ten, but about one magnetic run in fifty ended in another state."}, "notes": ["A learned potential took the relaxation's first steps, and DFT finished it. No distortion of lower symmetry was looked for, except any that an order of spins or orbitals brings, so the crystal may be unstable against one.", "The values with spin–orbit coupling rest on a further run, with no atom moved. All the others leave it out. In our tests on six compounds, our DFT code and VASP differed by 0.01 eV per atom on average in the coupling's effect on the formation energy.", "The hull is built from a list of measured and predicted phases of these elements, in the same method. Most of those were relaxed by a learned potential and then loosely by DFT, which in a few left the potential's cell as it was.", "In our tests the cohesive energies of 22 transition metals missed by 0.4 eV per atom on average, and a compound carries its elements' errors in proportion.", "The states at the Fermi level are averaged over about 0.1 eV.", "A label such as Ir1 counts that element's sites, in the structure's order.", "The formation energy is relative to fcc Ca, fcc Ir and black As (not its usual form).", "Our list of phases has no other structure of this formula, so none was compared."], "values": {"formation_energy_eV_per_atom": -0.673, "energy_above_hull_meV_per_atom": 121, "cohesive_energy_eV_per_atom": 4.79, "band_gap_eV": 0.0, "states_at_fermi_level_per_eV_per_atom": 0.54, "unenhanced_sommerfeld_coefficient_mJ_per_K2_per_mol_of_atoms": 1.28, "density_g_per_cm3": 8.99, "volume_Å3_per_atom": 19.64, "magnetic_order": "none", "formation_energy_with_spin_orbit_eV_per_atom": -0.659, "band_gap_with_spin_orbit_eV": 0.0, "states_at_fermi_level_with_spin_orbit_per_eV_per_atom": 0.54, "dimensions_of_bonding": 3, "is_polar": false, "nearest_neighbours_Å": {"Ir–As": 2.45, "Ca–As": 3.18}, "neighbours": {"Ca": "8 As (2 at 3.18, 4 at 3.24 and 2 at 3.40 Å), 6 Ir (2 at 3.28 and 4 at 3.32 Å) and 1 Ca at 3.36 Å", "Ir1": "4 As at 2.45 Å and 4 Ir at 2.86 Å [IrAs₄ square, angles 81 to 99°]", "Ir2": "4 As at 2.50 Å and 4 Ir (2 at 2.82 and 2 at 2.86 Å)", "As": "3 Ir (1 at 2.45 and 2 at 2.50 Å) and 4 Ca (1 at 3.18, 2 at 3.24 and 1 at 3.40 Å)"}, "lowest_mixture_of_other_formulas": [{"formula": "Ca4Ir8As7", "space_group": "P2_1/m", "share_of_atoms": 0.616, "formation_energy_eV_per_atom": -0.728, "structure_is_from": "the Materials Project"}, {"formula": "IrAs2", "space_group": "P2_1/c", "share_of_atoms": 0.222, "formation_energy_eV_per_atom": -0.555, "structure_is_from": "the Materials Project"}, {"formula": "Ca4As3", "space_group": "Pbam", "share_of_atoms": 0.162, "formation_energy_eV_per_atom": -1.372, "structure_is_from": "the Materials Project"}], "energy_above_that_mixture_meV_per_atom": 121}, "structure": {"cell": {"a": 5.635, "b": 9.978, "c": 12.573}, "sites": [["Ca", "8i", 0, 0, 0.3662], ["Ir", "4a", 0, 0, 0], ["Ir", "8e", 0.25, 0.25, 0], ["As", "16m", 0, 0.16, 0.1478]], "relaxed_in": "r²SCAN", "before_relaxation": {"source": "a calculated one from the Alexandria database", "space_group": "Fmmm", "cell": {"a": 5.666, "b": 10.019, "c": 12.617}, "sites": [["Ca", "8i", 0, 0, 0.3676], ["Ir", "4a", 0, 0, 0], ["Ir", "8e", 0.25, 0.25, 0], ["As", "16m", 0, 0.1603, 0.15]]}}, "notes_on_the_results": {"notes": ["Through its 8 As, Ca shares faces with 2 Ca, edges with 8 Ca and 7 Ir, and corners with 10 Ir. Through its 4 As, Ir1 shares edges with 6 Ca and 4 Ir, and corners with 4 Ca. Through its 4 As, Ir2 shares edges with 4 Ca and 4 Ir, and corners with 8 Ca.", "No lower state came from starting with parallel or opposed spins."]}, "run_times": {"relaxation_and_ground_state": ["The learned potential PET-MAD, first guess at the structure, which DFT may not use (9 atoms): 19 s on 4 vCPUs (AMD EPYC).", "Our DFT code, r²SCAN single point, 7 runs (9 atoms): from 23 s (240 k-points, light settings) to 59 s (240 k-points, spin-polarised, light settings) on 4 vCPUs (Intel Xeon), summing to 4.5 min.", "Our DFT code, r²SCAN single point, 4 runs (spin-polarised, light settings): from 11 s to 22 s (both of those: 18 atoms, 120 k-points) on 16 vCPUs, summing to 65 s.", "Our DFT code, r²SCAN relaxation (9 atoms, 240 k-points, 7 steps): 21 s on 16 vCPUs (Intel Xeon).", "Our DFT code, r²SCAN single point with band energies (9 atoms, 256 k-points, bands at 218 k-points): 25 s on 16 vCPUs (Intel Xeon).", "Our DFT code, r²SCAN single point with density of states (9 atoms, 5×5×5 k-mesh, 10×10×10 k-mesh for the density of states): 13 s on 16 vCPUs (Intel Xeon).", "Our DFT code, r²SCAN+SOC single point with density of states (9 atoms, 5×5×5 k-mesh, 10×10×10 k-mesh for the density of states): 35 s on 16 vCPUs (Intel Xeon).", "Together these used 62 vCPU-minutes."]}}